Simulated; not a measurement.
{"formula": "SnAsI5", "space_group": "P-1", "property": "Bader charges", "method": {"name": "r²SCAN+rVV10, with Bader's analysis of the density", "program": "our DFT code", "known_error": "In our tests on over 100 crystals, our DFT code's and VASP's mean charges of an element differed by 0.01 e in the median, and by about 0.3 e at most, in perchlorates, where our DFT code's match a calculation with all the electrons."}, "notes": ["Sites are numbered by element in the order of the structure's list, and are given only where an element's atoms differ by 0.05 e or more.", "A Bader charge is not an oxidation state: in a salt it's usually smaller, and in an alloy it also counts how the atoms share the space.", "Our own script averages the atoms' charges, and gives any maximum of the density on a bond between two like atoms of a non-metal or metalloid to those atoms.", "The values leave out spin–orbit coupling.", "The remaining notes are on the crystal's structure and ground state.", "The gap of a halide in r²SCAN+rVV10 is typically 25 to 35% too narrow, by our tests."], "caution": "The crystal's structure or ground state is in some doubt; see the notes after the results.", "values": {"mean_charges_e": {"Sn": 0.96, "As": 0.6, "I": -0.31}, "charges_of_unlike_sites_e": {"I1": -0.19, "I2": -0.23, "I3": -0.49, "I4": -0.46, "I5": -0.19}, "mean_basin_volumes_Å3": {"Sn": 26.2, "As": 20.7, "I": 45.0}}, "structure": {"cell": {"a": 4.351, "b": 7.365, "c": 17.929, "alpha": 87.19, "beta": 90.5, "gamma": 71.78}, "sites": [["Sn", "2i", 0.2889, 0.4206, 0.1144], ["As", "2i", 0.1525, 0.4921, 0.618], ["I", "2i", 0.3194, 0.3004, 0.7448], ["I", "2i", 0.1044, 0.7482, 0.4475], ["I", "2i", 0.0502, 0.8756, 0.8465], ["I", "2i", 0.3665, 0.2751, 0.9629], ["I", "2i", 0.3801, 0.243, 0.3448]], "relaxed_in": "r²SCAN+rVV10", "starting_structure": "a calculated one from the Alexandria database"}, "ground_state": {"method": "r²SCAN+rVV10", "program": "our DFT code", "energy_above_hull_meV_per_atom": 10, "magnetic_order": "none"}, "notes_on_the_results": {"notes": ["The remaining notes are on the crystal's structure and ground state.", "The crystal's relaxation moved far from the starting structure."]}, "run_times": {"this_property": ["Our DFT code, r²SCAN+rVV10 single point with Bader charges (14 atoms, 80 k-points): 33 s on 16 vCPUs (Intel Xeon)."]}}